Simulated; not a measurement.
{"formula": "Ge4Se9", "space_group": "Pca2_1", "property": "point defect", "of": {"defect": "F on Se's site", "site": ["Se", "4a", 0.1466, 0.341, 0.4809]}, "method": {"name": "DD-RSH-CAM supercell at one k-point, with the atoms relaxed from where r²SCAN+rVV10 left them after a search in PBEsol, and corrected for its size, with r²SCAN+rVV10's changes of energy in a larger supercell of 208 atoms", "program": "VASP 6.6.1, with our DFT code for the band gap and the permittivities, and pydefect 0.10.1 for the correction", "known_error": "Seventeen donors' levels were 0.19 eV from measured ones on average, but the six deeper than 0.1 eV were 0.4 off and the worst 1.7; those tests had no larger supercell and no relaxation in the hybrid."}, "notes": ["Only the nearest neighbours are listed, so longer bonds may be left out. An element's sites are numbered in the order in which the structure lists them.", "The remaining notes are on the crystal's structure and ground state.", "The gap in r²SCAN+rVV10 is typically 20 to 30% too narrow, by our tests."], "caution": "Some of these results are doubtful; see the notes after them.", "values": {"host_band_gap_eV": 3.03, "stable_charges": [1, 0, -1], "transition_levels": [{"charges": "+1/0", "above_valence_band_eV": 1.46, "below_conduction_band_eV": 1.57}, {"charges": "0/-1", "above_valence_band_eV": 1.59, "below_conduction_band_eV": 1.44}], "capture_of_a_carrier": {"charge_before": 1, "captures": "electron", "zero_phonon_line_eV": 1.57, "relaxation_energy_eV": 1.22, "mean_phonon_energy_meV": 14, "huang_rhys_factor": 90.1, "classical_barrier_to_nonradiative_capture_eV": 0.03, "emission_peak_if_radiative_eV": null, "emission_width_at_300_K_eV": null}}, "structure": {"cell": {"a": 17.842, "b": 7.03, "c": 12.094}, "sites": [["Ge", "4a", 0.0418, 0.1752, 0], ["Ge", "4a", 0.145, 0.6793, 0.498], ["Ge", "4a", 0.1691, 0.8101, 0.9217], ["Ge", "4a", 0.2261, 0.308, 0.934], ["Se", "4a", 0.0082, 0.329, 0.8312], ["Se", "4a", 0.0436, 0.8386, 0.9793], ["Se", "4a", 0.0525, 0.7569, 0.6317], ["Se", "4a", 0.1093, 0.8286, 0.3295], ["Se", "4a", 0.149, 0.2954, 0.0922], ["Se", "4a", 0.1466, 0.341, 0.4809], ["Se", "4a", 0.1774, 0.5366, 0.8083], ["Se", "4a", 0.2157, 0.0538, 0.8058], ["Se", "4a", 0.2432, 0.7878, 0.0811]], "relaxed_in": "r²SCAN+rVV10", "starting_structure": "a measured one from the Crystallography Open Database"}, "ground_state": {"method": "r²SCAN+rVV10", "program": "our DFT code", "energy_above_hull_meV_per_atom": 6, "magnetic_order": "none"}, "notes_on_the_results": {"notes": ["Charges from +1 to −1 were calculated, in a supercell of 104 atoms whose images lie 14.0 Å apart. There, at one mean-value k-point, away from Γ, VASP relaxed 28 defect structures with PBEsol, and then, with r²SCAN+rVV10, the best at each charge that the defect held. A relaxation stops, often at its first step in the second functional, once it is predicted to gain under 4 meV more in the first or 8 meV in the second, and that gain is counted. One that runs out of steps may have up to 50 meV left. The size correction (after Kumagai and Oba) uses a static permittivity taken as 5.4 to 10.0 by axis. In our DFT code's perturbation theory with r²SCAN a polar vibration is too near zero in frequency to fix the permittivity, and that vibration is taken as real and very soft. Each of three sites of Se had its own search through the charges. The numbers here are for the site Se6, on which the defect costs least in r²SCAN+rVV10, to within 0.05 eV, at a charge of −1. Of the nine sites that Se has, only three were calculated.", "VASP then relaxed the perfect cell and three of the defect's structures in DD-RSH-CAM, on the same lattice but without dispersion forces. The perfect cell's atoms moved by up to 0.14 Å, which gained 1.14 eV, and the defect's structures were given the same moves beforehand. The valence-band top is the perfect cell's highest level, moved by r²SCAN's step from its k-point to the true top. The gap of 3.03 eV is DD-RSH-CAM's by our DFT code on r²SCAN's structure, plus the 0.24 eV by which relaxing widened it at the cell's k-point. DD-RSH-CAM's share of exact exchange falls from 100% at short range to 16% at long range, which is the inverse of the crystal's electronic permittivity, and is half way between at 0.4 Å.", "With r²SCAN+rVV10, VASP also relaxed the states that are stable or nearly so in a larger supercell, of 208 atoms whose images lie 18.5 Å apart, and corrected them likewise. That changed their energies by −0.03 eV at +1, −0.01 eV at 0 and +0.01 eV at −1. DD-RSH-CAM wasn't run in that cell, and its energies at those charges are given the same changes.", "As the Fermi level rises through the gap, the defect's charge goes from +1 to 0, then −1. (+1/0) lies 1.46 eV above the valence-band top and 1.57 eV below the conduction-band bottom. (0/−1) lies 1.59 eV above the valence-band top and 1.44 eV below the conduction-band bottom.", "Counting from the valence-band top, the study from r²SCAN+rVV10's energies, in HSE06's gap of 2.3 eV, has (+1/0) at 0.98 eV; (0/−1) at 1.04 eV. That puts (+1/0) 1.30 eV and (0/−1) 1.23 eV below HSE06's conduction-band bottom.", "At a charge of +1, it has 2 Ge at 1.84 to 2.14 Å, where Se had 2 Ge at 2.32 to 2.34 Å, and lies 0.9 Å off the site. At a charge of 0, with one unpaired electron and 43% of the atoms' spin on one Ge, it has 1 Ge at 1.74 Å, where Se had 2 Ge at 2.32 to 2.34 Å (of which 1 Ge is now 2.85 Å away), and lies 0.9 Å off the site. At a charge of −1, it has 1 Ge at 1.72 Å, where Se had 2 Ge at 2.32 to 2.34 Å (of which 1 Ge is now 2.92 Å away), and lies 1.2 Å off the site.", "The defect's own relaxation in DD-RSH-CAM gained 0.04 eV at +1, 0.03 eV at 0 and 0.04 eV at −1.", "At a charge of +1 the defect can capture an electron from the conduction-band bottom, which frees 1.57 eV. The atoms then move, by 14.0 amu^½ Å in mass-weighted distance, and give 1.22 eV to phonons, so the emission peaks at 0.36 eV. Of that relaxation, 0.05 eV is the correction for the cell's size, mostly for the ions' polarisation beyond it. The motion and its forces are only those within the cell. By the forces that set off that motion, the phonons' mean energy is 14 meV, and so the Huang–Rhys factor is 90. That makes the band 0.30 eV wide at half its height in the cold, and 0.60 eV at 300 K. The two states' parabolas cross 0.03 eV up, which is the classical barrier to capture without light. Any error in DD-RSH-CAM's gap passes into these energies. Stiff modes rule the phonons' mean energy, so the Huang–Rhys factor is a lower bound. By these energies so much of what the capture frees goes to phonons that it would hardly give light, so its peak and width are only for information. This hybrid's light wasn't checked against measurement.", "The levels on the other sites are only for information, and are from r²SCAN+rVV10's energies in the first supercell, counted from HSE06's valence-band top. On Se7 it costs 0.10 eV more in mid-gap, and has (+1/0) at 1.06 eV; (0/−1) at 1.16 eV. On Se5 it costs 0.10 eV more in mid-gap, and has (+1/0) at 0.97 eV; (0/−1) at 1.13 eV.", "The charge 0 is stable by only 0.07 eV, which is within this method's error, so it may not be stable at all."]}, "run_times": {"this_property": ["Our DFT code, r²SCAN DFPT permittivity and Born charges with their ground state (52 atoms, 12 k-points, further k-points of its own for the field's response): 10 s on one H100 GPU.", "Our DFT code, RPA@r²SCAN dielectric matrix at one q-point with its ground state (52 atoms, 2 k-points, 6,328 empty bands, 100 eV screening cutoff): 70 min on 16 vCPUs (AMD EPYC).", "Our DFT code, DD-RSH-CAM single point (52 atoms, 4 k-points): 9.0 min on 32 vCPUs (AMD EPYC).", "Our DFT code, r²SCAN single point (52 atoms, 8 k-points): 72 s on 4 vCPUs (AMD EPYC).", "Our DFT code, r²SCAN single point (52 atoms, 36 k-points): 72 s on 16 vCPUs (AMD EPYC).", "Our DFT code, r²SCAN single point with band energies, 3 runs (52 atoms): from 37 s (8 k-points, bands at 4 k-points) to 88 s (8 k-points, bands at 27 k-points) on 16 vCPUs (AMD EPYC), summing to 2.9 min.", "Our DFT code, HSE06 single point (52 atoms, 4 k-points): 8.1 min on 32 vCPUs (AMD EPYC).", "Our DFT code, r²SCAN DFPT Γ-point phonons, permittivity and Born charges with their ground state (52 atoms, 12 k-points, further k-points of its own for the field's response): 16 min on 16 vCPUs (AMD EPYC).", "pydefect, finite-size charge corrections, 30 runs: 2 to 3 s each on 4 vCPUs, summing to 76 s.", "Its runs, timed or not, include those on the perfect crystal, and the semilocal search for the defect's structures."]}}